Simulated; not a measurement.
{"formula": "C16H12CdO5", "space_group": "P2/c", "property": "orbital make-up of the electronic states", "method": {"name": "r²SCAN+rVV10, with Löwdin's projections of the states", "program": "our DFT code", "known_error": "In our tests on 61 crystals, our DFT code and VASP agreed within 0.05 eV on a centre and 1 point on a share nine times in ten, but another choice of orbitals often changes a share by 10 to 60% of itself, and typically moves a centre by 0.1 eV, or by 0.3 for an early metal's d and 0.7 for a metal's p."}, "notes": ["Our DFT code projects the states on free atoms' orbitals, made orthogonal by Löwdin's method, and our own script averages over energy, so counts and shares are approximate.", "A shell's centre is the mean energy of the middle 80% of its filled states, over all its element's atoms, and its marks are the means around their 10% and 90% points. Its count includes its share of the bonds, so a formally empty shell has one too.", "What a shell has below the lowest energy that is counted, as in the 2s bands of N, O and F, is left out, so its count can be short.", "In our tests against measurement (in arXiv:1505.05245 and arXiv:2007.11150), r²SCAN put the d states of Zn and Cd 1.6 to 3.2 eV too high.", "Energies are from the valence-band top, and states are counted down to −12 eV, or −17 for Cd 4d. A shell may have gaps between its marks, so its centre is a mean and needn't be a level. Weight in a distant band can pull a mark far out, and the centre too.", "The shares of the highest filled and the lowest empty state are means over any states that are degenerate with them. Those within 0.3 eV can differ, since a flatter band nearby can outweigh that state.", "The rest of the states lies in shells that aren't named, such as most elements' outer s, or in no orbital, as between the atoms. Most metals' empty p shells aren't projected on, so their neighbours' counts and shares take in part of that weight.", "The remaining notes are on the crystal's structure and ground state.", "The gap in r²SCAN+rVV10 is typically 20 to 30% too narrow, by our tests."], "caution": "The crystal's structure or ground state is in some doubt; see the notes after the results.", "values": {"filled_shells": {"Cd 4d": {"electrons_per_atom": 10.0, "centre_eV": -7.17, "lower_mark_eV": -8.1, "upper_mark_eV": -5.3}, "H 1s": {"electrons_per_atom": 0.6, "centre_eV": -6.28, "lower_mark_eV": -10.0, "upper_mark_eV": -3.3}, "C 2p": {"electrons_per_atom": 2.7, "centre_eV": -5.11, "lower_mark_eV": -9.5, "upper_mark_eV": -1.5}, "O 2p": {"electrons_per_atom": 4.8, "centre_eV": -4.16, "lower_mark_eV": -8.2, "upper_mark_eV": -1.6}}, "shares_within_0.3_eV_of_the_valence_band_top_percent": {"C 2p": 94, "O 2p": 5, "the rest": 1}, "shares_within_0.3_eV_of_the_conduction_band_bottom_percent": {"C 2p": 85, "O 2p": 10, "the rest": 4}, "shares_of_the_highest_filled_state_percent": {"C 2p": 94, "O 2p": 5, "the rest": 1}, "shares_of_the_lowest_empty_state_percent": {"C 2p": 86, "O 2p": 10, "the rest": 4}}, "structure": {"cell": {"a": 15.122, "b": 6.395, "c": 6.796, "beta": 91.79}, "sites": [["Cd", "2e", 0, 0.164, 0.25], ["H", "4g", 0.0363, 0.3936, 0.6724], ["H", "4g", 0.1813, 0.4461, 0.4641], ["H", "4g", 0.2966, 0.1292, 0.1688], ["H", "4g", 0.3288, 0.4035, 0.9265], ["H", "4g", 0.4462, 0.0217, 0.634], ["H", "4g", 0.4594, 0.2861, 0.9527], ["C", "4g", 0.1413, 0.0538, 0.5921], ["C", "4g", 0.2297, 0.1484, 0.5692], ["C", "4g", 0.2395, 0.3538, 0.5019], ["C", "4g", 0.3048, 0.0292, 0.6159], ["C", "4g", 0.3229, 0.4381, 0.4813], ["C", "4g", 0.388, 0.1142, 0.5957], ["C", "4g", 0.3992, 0.3202, 0.5292], ["C", "4g", 0.4886, 0.4005, 0.5184], ["O", "2e", 0, 0.5125, 0.25], ["O", "4g", 0.0714, 0.1644, 0.5658], ["O", "4g", 0.1369, 0.1359, 0.1418]], "relaxed_in": "r²SCAN+rVV10", "starting_structure": "a measured one from the Crystallography Open Database"}, "ground_state": {"method": "r²SCAN+rVV10", "program": "our DFT code", "energy_above_hull_meV_per_atom": 156, "magnetic_order": "none"}, "notes_on_the_results": {"notes": ["The remaining notes are on the crystal's structure and ground state.", "Its volume ends 6% smaller than in the measured structure from which it began."]}, "run_times": {"this_property": ["Our DFT code, r²SCAN+rVV10 single point with density of states (68 atoms, 48 k-points, 288-point k-mesh for the density of states): 99 s on 16 vCPUs (AMD EPYC)."]}}